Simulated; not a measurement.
{"formula": "Ba2GeP2", "space_group": "P2_1/c", "property": "point defect", "of": {"defect": "interstitial H"}, "method": {"name": "DD-RSH-CAM supercell at one k-point, with the atoms held where r²SCAN+rVV10 left them after a search in PBEsol, and corrected for its size", "program": "VASP 6.6.1, with our DFT code for the band gap and the permittivities, and pydefect 0.10.1 for the correction", "known_error": "Hydrogen's levels were 0.13 eV from measured ones on average in eight semiconductors."}, "notes": ["Charges from +3 to −1 were calculated, in a supercell of 60 atoms whose images lie 9.5 Å apart. There, at one mean-value k-point, away from Γ, VASP relaxed 20 defect structures with PBEsol, and then, with r²SCAN+rVV10, the best at each charge that the defect held. A relaxation stops, often at its first step in the second functional, once it is predicted to gain under 4 meV more in the first or 8 meV in the second, and that gain is counted. One that runs out of steps may have up to 50 meV left. The size correction (after Kumagai and Oba) uses a static permittivity of 14.8 to 19.2 by axis.", "VASP then ran DD-RSH-CAM on four of the defect's structures and on the perfect cell, with the atoms held. Those are the states that were stable in r²SCAN or might become so, and the hybrid hasn't tested any other charge. The valence-band top is the perfect cell's highest level, moved by r²SCAN's step from its k-point to the true top, and the gap of 1.0 eV is DD-RSH-CAM's by our DFT code. DD-RSH-CAM's share of exact exchange falls from 100% at short range to 11% at long range, which is the inverse of the crystal's electronic permittivity, and is half way between at 0.4 Å.", "Only its likeliest places were calculated, so a lower one may have been missed. Only the nearest neighbours are listed, so longer bonds may be left out."], "caution": "The crystal's structure or ground state is in some doubt; see the notes after the results.", "structure": {"cell": {"a": 8.561, "b": 9.536, "c": 7.493, "beta": 105.97}, "sites": [["Ba", "4e", 0.0077, 0.1427, 0.2611], ["Ba", "4e", 0.4805, 0.6628, 0.0993], ["Ge", "4e", 0.357, 0.0296, 0.9737], ["P", "4e", 0.2369, 0.5988, 0.6582], ["P", "4e", 0.2446, 0.096, 0.6726]], "relaxed_in": "r²SCAN+rVV10", "starting_structure": "a calculated one from the Materials Project"}, "values": {"host_band_gap_eV": 1.03, "stable_charges": [1, -1], "further_charges_may_be_stable": true, "transition_levels": [{"charges": "+1/-1", "above_valence_band_eV": 0.79, "below_conduction_band_eV": 0.23}]}, "ground_state": {"method": "r²SCAN+rVV10", "program": "our DFT code", "energy_above_hull_meV_per_atom": 0, "magnetic_order": "none"}, "notes_on_the_results": {"notes": ["As the Fermi level rises through the gap, the defect's charge goes from +1 to −1. (+1/−1) lies 0.79 eV above the valence-band top and 0.23 eV below the conduction-band bottom. It takes more than one electron at once, but there the charge 0 lies 0.05 eV higher, so near that a negative U isn't shown.", "Counting from the valence-band top, the study from r²SCAN+rVV10's energies, in HSE06's gap of 0.9 eV, has (+1/−1) at 0.65 eV. That puts (+1/−1) 0.29 eV below HSE06's conduction-band bottom.", "At a charge of +1, it has 1 P at 1.42 Å. At a charge of −1, it has 1 Ge at 1.62 Å.", "The remaining notes are on the crystal's structure and ground state.", "At its size, the gap in r²SCAN+rVV10 is typically 20 to 40% too narrow, by our tests, and can be under half the real one."]}, "run_times": {"this_property": ["Our DFT code, r²SCAN DFPT permittivity and Born charges with their ground state (20 atoms, 40 k-points, further k-points of its own for the field's response): 2.7 min on 16 vCPUs (AMD EPYC).", "Our DFT code, RPA@r²SCAN dielectric matrix at one q-point with its ground state (20 atoms, 2 k-points, 2,453 empty bands, 100 eV screening cutoff): 3.5 min on 16 vCPUs (Intel Xeon).", "Our DFT code, DD-RSH-CAM single point (20 atoms, 36 k-points): 2.9 min on 32 vCPUs (Intel Xeon).", "Our DFT code, DD-RSH-CAM's screened stand-in single point with band energies (20 atoms, 36 k-points, bands at 2 k-points): 5.1 min on 32 vCPUs (Intel Xeon).", "Our DFT code, r²SCAN single point (20 atoms, 20 k-points): 18 s on 4 vCPUs (AMD EPYC).", "Our DFT code, r²SCAN single point (20 atoms, 72 k-points): 11 s on 16 vCPUs (AMD EPYC).", "Our DFT code, r²SCAN single point with band energies, 5 runs (20 atoms): from 12 s (36 k-points, bands at 4 k-points) to 28 s (40 k-points, bands at 103 k-points) on 16 vCPUs, summing to 95 s.", "Our DFT code, HSE06 single point with band energies (20 atoms, 36 k-points, bands at 2 k-points): 4.2 min on 32 vCPUs (Intel Xeon).", "Our DFT code, r²SCAN DFPT Γ-point phonons, permittivity and Born charges with their ground state (20 atoms, 40 k-points, further k-points of its own for the field's response): 3.3 min on 16 vCPUs (Intel Xeon).", "pydefect, finite-size charge corrections, 41 runs: 2 to 5 s each on 4 vCPUs, summing to 1.7 min.", "Its runs, timed or not, include those on the perfect crystal, and the semilocal search for the defect's structures."]}}